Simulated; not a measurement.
{"formula": "B2S2O9", "space_group": "C2", "property": "Raman spectrum", "method": {"name": "harmonic modes at Γ, from force constants by displacements in r²SCAN+rVV10, and Born charges and Raman tensors by perturbation theory in r²SCAN, with Placzek's formula for a powder's areas at 532 nm and 300 K, off resonance", "program": "The DFT code, with our own scripts for the modes, their symmetries and their areas", "known_error": "In our tests on 40 insulators, half of 110 measured Raman lines were met within 1.4%, and nine in ten within 7%; the line of largest area was the one that is measured strongest in 8 of 10 crystals (whose spectra we took from memory), and no efficiency was set against a measured one."}, "notes": ["Strongest means of largest area. Widths aren't calculated, and a narrow line may stand taller.", "Only a few kinds of bond are examined in naming a mode's motion, so it may also stretch others.", "The remaining notes are on the crystal's structure and ground state.", "The gap in r²SCAN+rVV10 is typically 20 to 30% too narrow, by our tests."], "caution": "Some of these results are doubtful; see the notes after them.", "values": {"lines_allowed_by_symmetry": 36, "strongest_line_cm-1": 1024, "strongest_line_percent_of_area": 16, "strongest_line_efficiency_1e-9_per_cm_per_sr": 35, "total_efficiency_1e-9_per_cm_per_sr": 220, "lines": [{"frequency_cm-1": 101, "symmetry": "A", "area_percent_of_strongest": 8, "kinetic_energy_and_motion": "O 64%, S 29%"}, {"frequency_cm-1": 105, "symmetry": "B", "area_percent_of_strongest": 4, "kinetic_energy_and_motion": "O 67%, S 27%"}, {"frequency_cm-1": 164, "symmetry": "A", "area_percent_of_strongest": 43, "kinetic_energy_and_motion": "O 73%, S 26%"}, {"frequency_cm-1": 202, "symmetry": "B", "area_percent_of_strongest": 8, "kinetic_energy_and_motion": "O 98%"}, {"frequency_cm-1": 214, "symmetry": "A", "area_percent_of_strongest": 7, "kinetic_energy_and_motion": "O 93%"}, {"frequency_cm-1": 252, "symmetry": "B", "area_percent_of_strongest": 16, "kinetic_energy_and_motion": "O 95%"}, {"frequency_cm-1": 281, "symmetry": "A", "area_percent_of_strongest": 22, "kinetic_energy_and_motion": "O 92%"}, {"frequency_cm-1": 299, "symmetry": "B", "area_percent_of_strongest": 1, "kinetic_energy_and_motion": "O 94%"}, {"frequency_cm-1": 325, "symmetry": "A", "area_percent_of_strongest": 26, "kinetic_energy_and_motion": "O 94%"}, {"frequency_cm-1": 372, "symmetry": "B", "area_percent_of_strongest": 5, "kinetic_energy_and_motion": "O 93%"}, {"frequency_cm-1": 465, "symmetry": "A", "area_percent_of_strongest": 28, "kinetic_energy_and_motion": "O 95%"}, {"frequency_cm-1": 466, "symmetry": "B", "area_percent_of_strongest": 4, "kinetic_energy_and_motion": "O 93%"}, {"frequency_cm-1": 519, "symmetry": "A", "area_percent_of_strongest": 76, "kinetic_energy_and_motion": "O 90%"}, {"frequency_cm-1": 520, "symmetry": "B", "area_percent_of_strongest": 19, "kinetic_energy_and_motion": "O 50%, S 26%, B 24%"}, {"frequency_cm-1": 549, "symmetry": "A", "area_percent_of_strongest": 19, "kinetic_energy_and_motion": "O 57%, S 23%, B 20%"}, {"frequency_cm-1": 556, "symmetry": "B", "area_percent_of_strongest": 2, "kinetic_energy_and_motion": "O 58%, S 25%, B 18%"}, {"frequency_cm-1": 609, "symmetry": "A", "area_percent_of_strongest": 27, "kinetic_energy_and_motion": "O 83%"}, {"frequency_cm-1": 615, "symmetry": "B", "area_percent_of_strongest": 4, "kinetic_energy_and_motion": "O 88%"}, {"frequency_cm-1": 629, "symmetry": "A", "area_percent_of_strongest": 6, "kinetic_energy_and_motion": "O 58%, B 22%, S 20%"}, {"frequency_cm-1": 650, "symmetry": "B", "area_percent_of_strongest": 13, "kinetic_energy_and_motion": "O 66%, S 23%"}, {"frequency_cm-1": 657, "symmetry": "A", "area_percent_of_strongest": 37, "kinetic_energy_and_motion": "O 73%, S 20%"}, {"frequency_cm-1": 674, "symmetry": "B", "area_percent_of_strongest": 5, "kinetic_energy_and_motion": "O 57%, B 41%"}, {"frequency_cm-1": 767, "symmetry": "B", "area_percent_of_strongest": "<1", "kinetic_energy_and_motion": "O 48%, B 48%; stretches B–O"}, {"frequency_cm-1": 773, "symmetry": "A", "area_percent_of_strongest": 1, "kinetic_energy_and_motion": "B 52%, O 45%; stretches B–O"}, {"frequency_cm-1": 835, "symmetry": "B", "area_percent_of_strongest": 2, "kinetic_energy_and_motion": "O 54%, B 42%; stretches B–O"}, {"frequency_cm-1": 851, "symmetry": "A", "area_percent_of_strongest": "<1", "kinetic_energy_and_motion": "O 55%, B 43%; stretches B–O"}, {"frequency_cm-1": 980, "symmetry": "A", "area_percent_of_strongest": 12, "kinetic_energy_and_motion": "O 49%, S 38%; stretches S–O"}, {"frequency_cm-1": 985, "symmetry": "B", "area_percent_of_strongest": 13, "kinetic_energy_and_motion": "O 54%, S 35%; stretches S–O"}, {"frequency_cm-1": 998, "symmetry": "B", "area_percent_of_strongest": 9, "kinetic_energy_and_motion": "O 53%, S 38%; stretches S–O"}, {"frequency_cm-1": 1022, "symmetry": "A", "area_percent_of_strongest": 30, "kinetic_energy_and_motion": "O 50%, S 35%, B 15%; stretches S–O"}, {"frequency_cm-1": 1024, "symmetry": "A", "area_percent_of_strongest": 100, "kinetic_energy_and_motion": "O 89%; stretches S–O"}, {"frequency_cm-1": 1040, "symmetry": "B", "area_percent_of_strongest": 3, "kinetic_energy_and_motion": "O 93%; stretches S–O"}, {"frequency_cm-1": 1210, "symmetry": "A", "area_percent_of_strongest": 29, "kinetic_energy_and_motion": "B 78%, O 22%; stretches B–O"}, {"frequency_cm-1": 1287, "symmetry": "B", "area_percent_of_strongest": "<1", "kinetic_energy_and_motion": "O 57%, B 38%; stretches B–O"}, {"frequency_cm-1": 1413, "symmetry": "B", "area_percent_of_strongest": 5, "kinetic_energy_and_motion": "O 58%, S 35%; stretches S–O"}, {"frequency_cm-1": 1447, "symmetry": "A", "area_percent_of_strongest": 32, "kinetic_energy_and_motion": "O 57%, S 42%; stretches S–O"}], "optical_modes_by_where_symmetry_allows_them": {"Raman and infrared": "18A + 18B"}, "mean_electronic_permittivity": 2.59}, "structure": {"cell": {"a": 7.769, "b": 4.151, "c": 8.459, "beta": 95.16}, "sites": [["B", "4c", 0.0019, 0, 0.8536], ["S", "4c", 0.1679, 0.4986, 0.7291], ["O", "2a", 0, 0.8552, 0], ["O", "4c", 0.0361, 0.7659, 0.7253], ["O", "4c", 0.1321, 0.2671, 0.8615], ["O", "4c", 0.166, 0.1614, 0.208], ["O", "4c", 0.1685, 0.3501, 0.5798]], "relaxed_in": "r²SCAN+rVV10", "starting_structure": "a calculated one from the Materials Project"}, "ground_state": {"method": "r²SCAN+rVV10", "program": "dft", "energy_above_hull_meV_per_atom": 0, "magnetic_order": "none"}, "notes_on_the_results": {"notes": ["The line at 519 cm⁻¹ is 76% as strong as the strongest, so the calculation's error could make them change places.", "A spectrum might not resolve the strongest and the line at 1022.2 cm⁻¹. As one line, they would have an efficiency of 45.5 × 10⁻⁹ per cm and steradian, but only vibrations that symmetry makes equal count as one line here.", "In the vibration at 1024 cm⁻¹, with the largest move of an atom taken as 0.1 Å, the first-order changes of length include +0.04 to +0.09 Å for B–O (1.38 to 1.52 Å long, and changing most at 1.38) and −0.11 to −0.04 Å for S–O (1.41 to 1.52 Å long, and changing most at 1.51).", "For the three strongest lines, the sites with at least 15% of the kinetic energy are: O4 (33%), O2 (25%) and O3 (19%) in the A line at 1024 cm⁻¹; O1 (37%), O4 (25%) and O2 (22%) in the A line at 519 cm⁻¹; O5 (30%), O3 (27%) and S (26%) in the A line at 164 cm⁻¹. An element's sites are numbered in the structure's order.", "Polar modes are given at their transverse frequencies, with only the Raman area that is scattered within about 15 cm⁻¹ of those. Their longitudinal and oblique waves scatter at other frequencies, up to 1456 cm⁻¹, and are left out of the lines, the total and the shares.", "A separate calculation of its harmonic spectrum, by frozen waves, found no imaginary mode at its own wavevectors."]}, "run_times": {"this_property": ["r²SCAN+rVV10 finite-difference Γ-point phonons with their ground state (13 atoms, 72 k-points): 66 s on 16 vCPUs (AMD EPYC).", "r²SCAN DFPT permittivity and Born charges with their ground state (13 atoms, 72 k-points, further k-points of its own for the field's response): 12 s on 16 vCPUs (AMD EPYC).", "r²SCAN DFPT Raman tensors and χ⁽²⁾ with their ground state (13 atoms, 32 k-points, 75-point k-mesh for the density and further k-points of its own for the field's response): 19 s on 16 vCPUs (AMD EPYC).", "Together these used 26 vCPU-minutes."]}}